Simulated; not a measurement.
{"formula": "Sc2Te3", "space_group": "Fddd", "property": "point defect", "of": {"defect": "interstitial Li"}, "method": {"name": "HSE06 supercell at one k-point, with the atoms relaxed from where r²SCAN+rVV10 left them after a search in PBEsol, and corrected for its size, with r²SCAN+rVV10's changes of energy in a larger supercell of 120 atoms", "program": "VASP 6.6.1, with our DFT code for the band gap and the permittivities, and pydefect 0.10.1 for the correction", "known_error": "This sort of defect wasn't checked systematically, but donors' levels deeper than 0.1 eV were 0.3 eV from measured ones on average, and anion vacancies' 0.5 eV; those tests had no larger supercell and no relaxation in the hybrid."}, "notes": ["Charges from +1 to −1 were calculated, in a supercell of 60 atoms whose images lie 11.7 Å apart. There, at one mean-value k-point, away from Γ, VASP relaxed twelve defect structures with PBEsol, and then, with r²SCAN+rVV10, the best at each charge that the defect held. A relaxation stops, often at its first step in the second functional, once it is predicted to gain under 4 meV more in the first or 8 meV in the second, and that gain is counted. One that runs out of steps may have up to 50 meV left. The size correction (after Kumagai and Oba) uses a static permittivity of 22 to 23 by axis, from our DFT code's perturbation theory with r²SCAN. That functional gives this crystal a direct gap of only 0.26 eV, so the permittivity is a rough one, from a coarse k-mesh that avoids the points of high symmetry.", "Only its likeliest places were calculated, so a lower one may have been missed. Only the nearest neighbours are listed, so longer bonds may be left out.", "A shallow level's depth isn't the hybrid's own, since the model takes its mass and permittivity from the study in r²SCAN.", "The remaining notes are on the crystal's structure and ground state.", "With spin–orbit coupling a gap in r²SCAN+rVV10 is usually too narrow, so it needn't be nearer the real one than the gap without."], "caution": "Some of these results are doubtful; see the notes after them.", "structure": {"origin_choice": 2, "cell": {"a": 8.255, "b": 11.661, "c": 24.681}, "sites": [["Sc", "16g", 0.125, 0.125, 0.0428], ["Sc", "16g", 0.125, 0.125, 0.3746], ["Te", "16e", 0.378, 0.125, 0.125], ["Te", "32h", 0.1247, 0.3749, 0.5419]], "relaxed_in": "r²SCAN+rVV10", "starting_structure": "a measured one from the Crystallography Open Database"}, "values": {"host_band_gap_eV": 0.61, "stable_charges": [1, 0], "transition_levels": [{"charges": "+1/0", "above_valence_band_eV": 0.61, "below_conduction_band_eV": 0.0, "kind": "shallow donor"}]}, "ground_state": {"method": "r²SCAN+rVV10", "program": "our DFT code", "energy_above_hull_meV_per_atom": 0, "magnetic_order": "none"}, "notes_on_the_results": {"notes": ["VASP then relaxed the perfect cell and two of the defect's structures in HSE06, on the same lattice but without dispersion forces. The perfect cell's atoms moved by up to 0.02 Å, which gained 0.02 eV, and the defect's structures were given the same moves beforehand. The valence-band top is the perfect cell's highest level, moved by r²SCAN's step from its k-point to the true top. The gap of 0.61 eV is HSE06's by our DFT code on r²SCAN's structure, plus the 0.01 eV by which relaxing widened it at the cell's k-point. Spin–orbit coupling is left out, and may narrow that gap by up to a few tenths of an eV.", "With r²SCAN+rVV10, VASP also relaxed the states that are stable or nearly so in a larger supercell, of 120 atoms whose images lie 16.0 Å apart, and corrected them likewise. That changed their energies by 0.00 eV at +1. HSE06 wasn't run in that cell, and its energies at those charges are given the same changes.", "As the Fermi level rises through the gap, the defect's charge goes from +1 to 0. (+1/0) is shallow: no deeper state of its electron was found, and a hydrogen-like model with a calculated band mass of 0.36 free-electron masses binds it by under 0.01 eV. No negative state was found to be stable in the gap.", "Counting from the valence-band top, the study from r²SCAN+rVV10's energies, in HSE06's gap of 0.60 eV on r²SCAN's structure, has (+1/0) shallow, under 0.01 eV from the conduction-band bottom by a hydrogen-like model.", "At a charge of +1, it has 6 Te at 2.93 Å.", "In HSE06 some of the charge is in a band at a charge of 0, so that state is left out.", "The defect's own relaxation in HSE06 gained 0.00 eV at +1.", "These further numbers aren't settled. A state at a charge of 0 isn't counted, since some of the charge is in a band. If it is counted, then by HSE06's own states, at +1 and 0, (+1/0) lies 0.21 eV inside the conduction band. The energy of so spread an electron depends on the cell. At its one k-point, the perfect crystal's lowest empty level lies 0.38 eV above the conduction-band bottom, and the electron gains up to 0.07 eV by exchange with itself.", "Another form of this crystal is 1 meV per atom lower, so this one may be unstable to a distortion that this supercell can't hold.", "The remaining notes are on the crystal's structure and ground state.", "In r²SCAN+rVV10, a gap as narrow as this crystal's is often half the real one, or less."]}, "run_times": {"this_property": ["Our DFT code, r²SCAN single point (20 atoms, 25 k-points): 12 s on 4 vCPUs (AMD EPYC).", "Our DFT code, r²SCAN single point (20 atoms, 96 k-points): 12 s on 16 vCPUs (AMD EPYC).", "Our DFT code, r²SCAN single point with band energies, 2 runs (20 atoms, 48 k-points): 14 s (bands at 18 k-points) and 26 s (bands at 63 k-points) on 16 vCPUs (AMD EPYC).", "Our DFT code, HSE06 single point with band energies, 2 runs (20 atoms, 32 k-points): 2.6 min (bands at 4 k-points) and 3.7 min (bands at 1 k-point) on 32 vCPUs (AMD EPYC).", "Our DFT code, r²SCAN single point with band energies (20 atoms, 32 k-points, bands at 4 k-points): 3 s on one H100 GPU.", "Our DFT code, r²SCAN DFPT permittivity and Born charges with their ground state (20 atoms, 15 k-points): 76 s on one H100 GPU.", "Our DFT code, r²SCAN DFPT Γ-point phonons with their ground state (20 atoms, 15 k-points): 39 min on 16 vCPUs (AMD EPYC).", "pydefect, finite-size charge corrections, 14 runs: 2 to 3 s each on 4 vCPUs, summing to 30 s.", "Its runs, timed or not, include those on the perfect crystal, and the semilocal search for the defect's structures."]}}